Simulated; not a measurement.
{"material": "amorphous SiO₂/largely crystalline HfO₂ with an oxide layer of Ce, at 10.9×10¹⁴ cations/cm²", "family": "thinner and thicker dipole layers between amorphous silica and largely crystalline hafnia", "design": {"dopant": "Ce", "codopant": null, "share": 50, "cations": 12}, "added_cations_1e14_per_cm2": {"Ce": 10.88}, "method": "Learned potentials made this structure. NEP89 quenched the two films, and PET-MAD relaxed them, and then, with every mass set to 25 u, melted the middle of the stack at 5000 K, held it at 3200 K for 4.5 ps, cooled it to 1400 K in 9 ps and then to 100 K, and relaxed it. r²SCAN at 500 eV (PAW, Γ point, dipole correction) then relaxed it for up to 12 steps, towards 0.12 eV/Å. Atoms tagged 0 stayed where the potentials put them, and those tagged 2 moved as one body. The undoped stacks' and crystalline oxides' values were calculated beforehand in the DFT code, with the same PAW files. A threshold shift is the vacuum step of a blank, which is the same stack with a layer of HfO₂, less this stack's. The blank's layer has as many cations as this one. What HSE06 adds to the blank is taken from a blank with eight. No cell was tested for whether bonds still join the silica to the hafnia.", "check_against_measurements": "At this dose the method failed its check. With La, Al and Y, mean shifts from the blank were 0.37 V off, where predicting no shift gives 0.29, though the three came out in the measured order. From the stack with no layer, which wasn't the check's zero, they were 0.20 V off. The measured values were interpolated or scaled from other doses, and the other elements and quantities are unchecked at this one. No measured shift was compared for Ce.", "limits": "There is no silicon channel, gate metal or fixed charge, and the layer was put at the interface by hand. The potentials have no explicit long-range electrostatics. PET-MAD's energies favour large dipoles more than r²SCAN's do, so it probably exaggerates differences between layers. The slab's free faces can set its gap. The melt's height is fixed by an assumed volume for each oxide, which the added thickness mostly repeats.", "note": "This is one small glass. Its step scatters from glass to glass by 0.6 to 1.2 V, depending on the layer, so only the mean of many is a prediction. A state's shares are as the DFT code divides it among the atoms, and another division would give other shares.", "zero_of_the_shifts": "The blank only adds HfO₂ to HfO₂, which should shift nothing, yet its vacuum step lies 0.41 ± 0.05 V from that of the stack with no layer, for an unknown cause. So the zero of these shifts is unsure by about that much, and those from the blank were mostly more negative than the measured ones.", "threshold_shift_of_all_cells_V": {"mean": -0.742, "standard_error": 0.063, "cells": 125, "mean_from_the_stack_with_no_layer": -0.341}, "r2SCAN": {"vacuum_step_hafnia_less_silica_eV": -0.691, "slab_gap_eV": 0.378, "highest_filled_state_shares": {"O": 0.94, "Si": 0.0, "Hf": 0.05, "Ce": 0.0}, "lowest_empty_state_shares": {"O": 0.04, "Si": 0.0, "Hf": 0.0, "Ce": 0.96}, "threshold_shift_V": -1.379, "largest_force_left_eV_per_angstrom": 0.104, "dopants": {"Ce": {"effective_coordination_number": 5.19, "oxygen_bond_angstrom": 2.234, "share_of_its_oxygens_on_Si": 0.59, "share_of_its_oxygens_on_Hf": 0.41}}, "Si_O_Si_bridges": 33, "oxygens_on_one_Si": 30, "O_O_bonds": 0}, "structure_from_the_learned_potentials": {"cell_angstrom": [10.5, 10.5, 31.0], "elements": "O O O Si O O Si Si O O O O O O Si O O Si Si O O O Si O O Si Si Si Si O O O Si Si O O O O O O O O O Si O Si O O O O O O Si Si Si O Si O Si O Si O O Si O Si Si O O O O O O O Hf Hf O O O Hf O O O Hf O Hf Hf O O O O Hf O Hf O O Hf O Hf O Hf O O Hf O Hf O O O O O O Hf O O O O Hf Hf Hf O O O O O Hf O Hf O O O Hf Hf Hf O O Hf O Hf O O O O O O O Ce O O O Ce Ce O O O O Ce O Ce O O O Ce O Ce Ce O O Ce O O O Ce O O O O Ce Ce O", "tags": "010101000100110001111001111100000010100001110011001100111000000011110011212111122111122221111111211112222122122221112211222111121211211221221121111111111111111111111111111111111111", "positions_angstrom": [[1.491, 1.993, 8.733], [2.633, 7.672, 9.991], [9.067, 2.102, 5.227], [1.473, 1.0, 15.129], [9.126, 8.83, 7.385], [5.425, 7.333, 13.831], [10.117, 4.784, 8.109], [3.852, 3.66, 6.396], [1.049, 8.034, 7.451], [5.041, 8.716, 10.066], [8.272, 7.332, 5.384], [5.706, 0.946, 7.954], [7.188, 10.141, 9.758], [0.381, 10.117, 8.965], [5.2, 6.271, 7.011], [8.322, 10.027, 5.189], [3.523, 3.583, 7.956], [0.781, 0.955, 9.785], [6.379, 8.633, 13.701], [4.249, 5.745, 16.389], [5.461, 9.843, 14.352], [2.605, 4.09, 5.484], [10.39, 8.672, 8.387], [9.9, 3.029, 12.668], [5.386, 0.66, 11.376], [8.998, 2.013, 11.768], [6.023, 9.729, 10.861], [5.27, 4.549, 16.014], [1.323, 4.971, 5.858], [8.034, 4.657, 5.581], [4.728, 7.453, 6.005], [4.507, 6.543, 8.458], [7.152, 0.854, 8.705], [3.943, 8.838, 6.301], [1.853, 0.519, 11.015], [4.949, 4.838, 6.306], [10.463, 4.491, 9.62], [9.481, 3.463, 7.405], [6.614, 1.457, 5.508], [8.233, 0.871, 7.486], [0.058, 4.29, 5.119], [6.652, 8.948, 12.124], [1.394, 5.726, 11.292], [3.952, 7.951, 9.144], [1.112, 4.947, 7.486], [1.286, 8.006, 5.839], [1.081, 9.972, 15.527], [4.219, 4.473, 10.783], [4.82, 10.1, 5.874], [6.773, 6.34, 7.272], [7.28, 2.299, 9.397], [10.138, 7.78, 9.702], [9.26, 3.594, 5.788], [5.319, 1.043, 6.364], [3.636, 4.129, 12.288], [2.475, 0.861, 13.758], [3.656, 2.3, 16.872], [9.29, 6.03, 7.469], [9.034, 8.709, 5.76], [0.013, 8.662, 5.111], [8.076, 6.075, 6.388], [2.578, 8.879, 5.45], [1.52, 6.485, 5.361], [8.101, 0.973, 5.863], [4.194, 3.317, 15.664], [1.953, 10.348, 12.526], [0.309, 6.549, 15.265], [8.957, 5.55, 12.7], [3.565, 8.89, 7.88], [4.25, 2.17, 5.968], [6.152, 3.893, 17.234], [2.272, 3.311, 11.879], [6.838, 5.27, 25.183], [9.28, 2.807, 17.734], [4.126, 5.507, 25.283], [3.609, 9.378, 21.176], [3.345, 8.593, 16.124], [9.445, 0.159, 20.593], [0.893, 6.936, 13.746], [4.242, 1.605, 25.322], [8.15, 0.156, 25.325], [4.368, 7.242, 21.22], [6.954, 10.377, 21.624], [8.299, 8.891, 21.3], [1.297, 1.968, 19.461], [6.907, 7.198, 24.496], [1.344, 3.463, 23.714], [5.204, 7.22, 25.716], [10.424, 3.388, 25.302], [0.067, 1.602, 14.687], [10.13, 5.099, 15.054], [2.775, 5.572, 17.881], [3.807, 2.888, 18.385], [0.841, 10.443, 19.753], [8.207, 1.372, 23.047], [7.086, 5.342, 19.618], [9.5, 8.978, 25.118], [10.122, 5.522, 19.565], [3.025, 2.207, 20.597], [0.31, 1.725, 23.236], [8.122, 1.735, 21.082], [7.966, 7.956, 25.889], [8.253, 6.08, 23.352], [9.116, 5.007, 24.876], [5.633, 1.854, 23.889], [5.803, 3.866, 19.256], [2.656, 2.014, 24.241], [4.836, 5.294, 23.468], [6.757, 10.35, 17.742], [2.272, 4.92, 24.72], [2.921, 10.397, 25.482], [8.425, 8.911, 23.408], [6.328, 3.776, 23.734], [2.202, 5.136, 19.918], [3.277, 9.386, 23.164], [2.412, 3.576, 22.007], [10.199, 6.667, 25.362], [4.115, 8.834, 24.952], [3.64, 5.37, 21.348], [5.966, 7.194, 19.706], [4.573, 3.555, 25.797], [5.434, 10.415, 25.442], [7.961, 3.194, 24.781], [9.863, 7.467, 21.333], [9.46, 3.189, 20.651], [0.118, 3.612, 18.92], [7.194, 3.665, 21.972], [9.327, 1.699, 24.659], [1.905, 7.248, 18.506], [0.148, 0.25, 25.27], [1.995, 6.453, 22.118], [1.356, 8.68, 17.097], [6.77, 0.014, 23.817], [1.017, 6.862, 20.342], [4.617, 3.591, 20.871], [2.819, 7.248, 25.178], [1.629, 0.118, 23.749], [7.086, 7.236, 21.429], [1.236, 6.725, 23.971], [5.74, 8.669, 23.549], [1.758, 8.789, 20.594], [10.47, 5.007, 23.256], [0.778, 8.694, 24.085], [4.262, 0.708, 20.632], [7.615, 2.972, 11.811], [7.842, 8.327, 19.378], [4.688, 9.544, 17.568], [1.747, 6.592, 16.084], [4.827, 3.117, 12.793], [0.424, 9.777, 12.72], [8.151, 8.663, 17.336], [5.739, 2.761, 10.674], [1.423, 4.248, 17.549], [6.25, 4.891, 14.802], [7.075, 2.079, 14.881], [6.962, 2.221, 19.435], [8.615, 5.4, 21.28], [2.801, 8.956, 12.592], [0.718, 4.664, 12.944], [6.122, 7.76, 17.577], [2.372, 10.033, 18.261], [8.511, 0.717, 12.597], [2.13, 3.944, 9.521], [4.565, 5.642, 19.188], [5.23, 1.397, 14.189], [7.61, 1.749, 17.16], [10.032, 7.732, 16.069], [10.373, 9.238, 18.382], [8.066, 4.3, 13.846], [3.208, 5.23, 13.379], [2.219, 1.798, 16.315], [7.761, 8.62, 14.536], [9.375, 10.232, 14.281], [8.823, 0.065, 16.344], [9.911, 1.576, 10.485], [1.965, 0.532, 21.579], [4.729, 1.107, 16.56], [1.022, 7.782, 11.335], [3.421, 7.279, 14.427], [4.842, 8.921, 19.55]]}, "structure_after_r2SCAN": {"cell_angstrom": [10.5, 10.5, 31.0], "elements": "O O O Si O O Si Si O O O O O O Si O O Si Si O O O Si O O Si Si Si Si O O O Si Si O O O O O O O O O Si O Si O O O O O O Si Si Si O Si O Si O Si O O Si O Si Si O O O O O O O Hf Hf O O O Hf O O O Hf O Hf Hf O O O O Hf O Hf O O Hf O Hf O Hf O O Hf O Hf O O O O O O Hf O O O O Hf Hf Hf O O O O O Hf O Hf O O O Hf Hf Hf O O Hf O Hf O O O O O O O Ce O O O Ce Ce O O O O Ce O Ce O O O Ce O Ce Ce O O Ce O O O Ce O O O O Ce Ce O", "tags": "010101000100110001111001111100000010100001110011001100111000000011110011212111122111122221111111211112222122122221112211222111121211211221221121111111111111111111111111111111111111", "positions_angstrom": [[1.491, 1.993, 8.733], [2.598, 7.588, 9.938], [9.067, 2.102, 5.227], [1.659, 0.678, 14.988], [9.126, 8.83, 7.385], [5.429, 7.203, 13.677], [10.117, 4.784, 8.109], [3.852, 3.66, 6.396], [1.049, 8.034, 7.451], [5.001, 8.727, 10.051], [8.272, 7.332, 5.384], [5.706, 0.946, 7.954], [7.184, 10.154, 9.762], [0.365, 10.122, 8.941], [5.2, 6.271, 7.011], [8.322, 10.027, 5.189], [3.523, 3.583, 7.956], [0.844, 0.907, 9.784], [6.497, 8.415, 13.581], [4.239, 5.52, 16.272], [5.734, 9.679, 14.322], [2.605, 4.09, 5.484], [10.39, 8.672, 8.387], [9.909, 2.842, 12.866], [5.435, 0.581, 11.47], [9.075, 1.811, 11.91], [6.037, 9.67, 10.851], [5.322, 4.388, 15.897], [1.323, 4.971, 5.858], [8.034, 4.657, 5.581], [4.728, 7.453, 6.005], [4.507, 6.543, 8.458], [7.152, 0.854, 8.705], [3.943, 8.838, 6.301], [2.009, 0.425, 10.898], [4.949, 4.838, 6.306], [10.449, 4.5, 9.622], [9.481, 3.463, 7.405], [6.614, 1.457, 5.508], [8.233, 0.871, 7.486], [0.058, 4.29, 5.119], [6.723, 8.792, 12.009], [1.501, 5.534, 11.288], [3.926, 7.936, 9.133], [1.112, 4.947, 7.486], [1.286, 8.006, 5.839], [1.334, 9.626, 15.355], [4.278, 4.402, 10.793], [4.82, 10.1, 5.874], [6.773, 6.34, 7.272], [7.299, 2.322, 9.365], [10.126, 7.775, 9.695], [9.26, 3.594, 5.788], [5.319, 1.043, 6.364], [3.688, 4.017, 12.283], [2.63, 0.646, 13.605], [3.831, 2.085, 16.692], [9.29, 6.03, 7.469], [9.034, 8.709, 5.76], [0.013, 8.662, 5.111], [8.076, 6.075, 6.388], [2.578, 8.879, 5.45], [1.52, 6.485, 5.361], [8.101, 0.973, 5.863], [4.311, 3.112, 15.472], [2.099, 10.163, 12.359], [0.329, 6.439, 15.186], [9.157, 5.346, 12.554], [3.565, 8.89, 7.88], [4.25, 2.17, 5.968], [6.21, 3.726, 17.101], [2.355, 3.155, 11.871], [6.778, 4.956, 25.11], [9.305, 2.579, 17.617], [4.066, 5.194, 25.21], [3.575, 9.091, 21.102], [3.498, 8.325, 16.172], [9.419, -0.134, 20.535], [0.89, 6.824, 13.667], [4.183, 1.291, 25.249], [8.09, -0.158, 25.252], [4.304, 6.937, 21.101], [6.916, 10.076, 21.514], [8.272, 8.589, 21.256], [1.312, 1.71, 19.38], [6.848, 6.884, 24.423], [1.284, 3.15, 23.64], [5.144, 6.906, 25.643], [10.364, 3.074, 25.229], [0.219, 1.229, 14.621], [10.075, 5.018, 15.004], [2.773, 5.316, 17.803], [3.888, 2.68, 18.192], [0.796, 10.229, 19.749], [8.151, 1.056, 22.969], [7.071, 5.067, 19.566], [9.44, 8.664, 25.045], [10.132, 5.22, 19.521], [3.004, 1.932, 20.554], [0.252, 1.412, 23.158], [8.042, 1.454, 21.015], [7.906, 7.642, 25.816], [8.193, 5.766, 23.279], [9.056, 4.693, 24.803], [5.573, 1.54, 23.816], [5.77, 3.632, 19.136], [2.597, 1.7, 24.168], [4.776, 4.981, 23.395], [6.874, 10.145, 17.813], [2.212, 4.606, 24.647], [2.861, 10.083, 25.409], [8.365, 8.597, 23.334], [6.268, 3.462, 23.661], [2.234, 4.878, 19.825], [3.215, 9.078, 23.075], [2.388, 3.299, 21.949], [10.139, 6.353, 25.289], [4.056, 8.52, 24.879], [3.61, 5.077, 21.34], [5.958, 6.907, 19.611], [4.513, 3.241, 25.724], [5.374, 10.101, 25.369], [7.901, 2.881, 24.708], [9.848, 7.174, 21.278], [9.427, 2.852, 20.526], [0.128, 3.348, 18.847], [7.152, 3.325, 21.894], [9.267, 1.385, 24.586], [1.831, 6.972, 18.412], [0.088, -0.064, 25.197], [1.959, 6.147, 22.054], [1.454, 8.493, 17.096], [6.71, -0.299, 23.744], [1.004, 6.583, 20.29], [4.578, 3.335, 20.749], [2.759, 6.934, 25.105], [1.57, -0.196, 23.676], [7.036, 6.971, 21.352], [1.176, 6.411, 23.898], [5.681, 8.355, 23.476], [1.707, 8.524, 20.508], [10.412, 4.691, 23.17], [0.718, 8.38, 24.012], [4.237, 0.433, 20.553], [7.671, 2.749, 11.858], [7.919, 7.964, 19.305], [4.77, 9.412, 17.618], [1.772, 6.396, 15.967], [4.928, 3.048, 12.755], [0.555, 9.607, 12.51], [8.195, 8.448, 17.317], [5.814, 2.726, 10.69], [1.426, 3.993, 17.446], [6.302, 4.857, 14.718], [7.113, 2.121, 14.788], [6.958, 1.999, 19.278], [8.589, 5.092, 21.224], [2.91, 8.761, 12.482], [0.778, 4.476, 12.954], [6.121, 7.602, 17.505], [2.46, 9.794, 18.249], [8.584, 0.486, 12.671], [2.123, 3.929, 9.526], [4.59, 5.4, 18.999], [5.437, 1.218, 14.044], [7.605, 1.554, 17.072], [10.083, 7.646, 15.96], [10.397, 9.122, 18.234], [8.108, 4.244, 13.809], [3.236, 5.08, 13.392], [2.438, 1.472, 16.15], [7.915, 8.208, 14.311], [9.565, 9.839, 14.248], [8.735, -0.167, 16.131], [10.028, 1.504, 10.611], [1.939, 0.273, 21.504], [4.978, 0.94, 16.426], [0.997, 7.592, 11.317], [3.456, 7.158, 14.404], [4.893, 8.669, 19.545]]}, "run_times": ["melt and quench of 2 cells with the learned potential PET-MAD, 64 runs (180 atoms): 2,544 to 5,465 s each on 4 vCPUs (AMD EPYC, Intel Xeon).", "r²SCAN relaxation, 127 runs (180 atoms): 558 to 12,392 s each on 16 vCPUs (AMD EPYC, Intel Xeon).", "HSE06 single point, 4 runs (180 atoms): 775 to 987 s each on 16 vCPUs (AMD EPYC, Intel Xeon)."]}